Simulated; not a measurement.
{"formula": "Cu6NbVSe8", "space_group": "P-42m", "property": "piezoelectric response", "method": {"name": "r²SCAN, from the Berry phases and stresses of strained cells, the Born charges and the vibrations at Γ, at 0 K", "program": "dft", "known_error": "In our tests of r²SCAN on three crystals like wurtzite, d₃₃ was 2 to 20% from the measured one, and a soft crystal's coefficients, or those whose electrons' and atoms' parts largely cancel, can be much further off."}, "notes": ["The coefficients are the independent ones of one domain, in Voigt's notation, with x along a and y in the plane of a and b. e is for a held strain, and d for a free crystal. Both change sign in the inverted crystal.", "The remaining notes are on the crystal's structure and ground state.", "r²SCAN puts Cu's and Ag's filled d levels too high, so such a compound's gap is typically 0.6 to 1.1 eV too narrow, and can close."], "structure": {"cell": {"a": 5.624, "c": 11.238}, "sites": [["Cu", "2e", 0.5, 0, 0], ["Cu", "2f", 0.5, 0, 0.5], ["Cu", "2g", 0, 0, 0.2523], ["Nb", "1a", 0, 0, 0], ["V", "1c", 0, 0, 0.5], ["Se", "4n", 0.2414, 0.2414, 0.38], ["Se", "4n", 0.2509, 0.2509, 0.8738]], "relaxed_in": "r²SCAN", "starting_structure": "a calculated one from the Materials Project"}, "values": {"largest_longitudinal_e_C_per_m2": 0.14, "largest_longitudinal_d_pC_per_N": 3.4, "largest_shear_d_pC_per_N": 6.0, "size_of_hydrostatic_d_pC_per_N": 0.0, "largest_longitudinal_g_mV_m_per_N": 50.0, "largest_thickness_coupling_k2_percent": 0.4, "largest_shear_thickness_coupling_k2_percent": 1.1, "largest_clamped_film_e31f_C_per_m2": 0.15, "largest_harvesting_figure_GPa": 0.33, "e_C_per_m2": {"e14": -0.12, "e36": -0.12}, "d_pC_per_N": {"d14": -6.0, "d36": -5.9}, "elastic_constants_GPa": {"C11": 81.2, "C12": 18.0, "C13": 18.0, "C33": 81.0, "C44": 20.3, "C66": 20.4}}, "ground_state": {"method": "r²SCAN", "program": "dft", "energy_above_hull_meV_per_atom": 0, "magnetic_order": "none"}, "notes_on_the_results": {"notes": ["The longitudinal e is largest in size along (x, y, z) = (0.58, 0.58, 0.58), at −0.14 C/m². Of that, +0.12 comes from the electrons with the atoms held, and −0.26 from the atoms' shifts.", "A plate's most nearly longitudinal thickness vibration has a coupling k² of up to 0.4%, with the plate's normal along (x, y, z) = (0.58, 0.58, 0.58). Along it, the static permittivity with the cell held is 7.7, and the stiffness against stretching is 66 GPa. A shear thickness vibration's k² is up to 1.1%, with the normal along the lattice's [110]. Its motion is along (x, y, z) = (0.00, 0.00, 1.00), with an e of 0.12 C/m² in size and a stiffness at zero field of 20.3 GPa. The static permittivity along that normal is 7.7.", "In a film that its substrate holds in the plane, the transverse coefficient e₃₁,f, which is the charge on its faces for a stretch in the plane, is up to 0.15 C/m² in size, with the film's normal along (x, y, z) = (0.39, 0.83, 0.39). With that normal, e₃₁,f is +0.15 C/m² for a stretch along (x, y, z) = (−0.71, 0.00, 0.71), against +0.03 for one across that. Of the +0.15, −0.13 comes from the electrons with the atoms held, and +0.28 from the atoms' shifts. The harvesting figure e₃₁,f²/ε is up to 0.33 GPa, with the normal along (x, y, z) = (0.39, 0.83, 0.39), where the film's relative permittivity is 7.7.", "In size, the largest longitudinal d is 3.4 pC/N, along (x, y, z) = (0.58, 0.58, 0.58). The largest voltage coefficient g of a plate with electrodes on its faces, which is d over the free crystal's permittivity, both along its normal, is 50.0 mV m/N, along (x, y, z) = (0.58, 0.58, 0.58). The largest shear coefficient of any cut is 6.0 pC/N in size, with the field along a, and the shear in the plane normal to the field. The crystal isn't polar, so an equal pressure on all sides gives no polarisation."]}, "run_times": {"this_property": ["r²SCAN DFPT Γ-point phonons, permittivity and Born charges with their ground state (16 atoms, 64 k-points, further k-points of its own for the field's response): 2.5 min on 16 vCPUs (Intel Xeon).", "r²SCAN single point with Berry-phase polarisation, 3 runs (16 atoms, 108 k-points): 39 to 62 s each on 4 vCPUs (Intel Xeon), summing to 2.5 min.", "r²SCAN single point with Berry-phase polarisation, 2 runs (16 atoms, 108 k-points): 15 to 16 s each on 16 vCPUs (AMD EPYC).", "Together these used 58 vCPU-minutes."]}}